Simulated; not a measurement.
{"material": "amorphous SiO₂/largely crystalline HfO₂ with an oxide layer of 50% Ga and 50% Sr", "family": "dipole layers between amorphous silica and largely crystalline hafnia", "design": {"dopant": "Sr", "codopant": "Ga", "share": 50}, "added_cations_1e14_per_cm2": {"Ga": 3.63, "Sr": 3.63}, "method": "Learned potentials made this structure. NEP89 quenched the two films, and PET-MAD relaxed them, and then, with every mass set to 25 u, melted the middle of the stack at 5000 K, held it at 3200 K for 4.5 ps, cooled it to 1400 K in 9 ps and then to 100 K, and relaxed it. r²SCAN at 500 eV (PAW, Γ point, dipole correction) then relaxed it for up to 12 steps, towards 0.12 eV/Å. Atoms tagged 0 stayed where the potentials put them, and those tagged 2 moved as one body. The undoped stacks' and crystalline oxides' values were calculated beforehand in the DFT code, with the same PAW files. A threshold shift is the vacuum step of a blank, which is the same stack with a layer of HfO₂, less this stack's.", "check_against_measurements": "This method missed its check: for six elements, differences between mean shifts were 0.32 V off, where 0.25 was allowed and predicting no change gives 0.44. That supports a large change's direction, and not its size. The other quantities are unchecked. No measured shift was compared for Ga. Measured with Sr alone, in other stacks: the most negative of five caps of unknown dose (Kirsch et al., Applied Physics Letters, 2008), whose shifts were 0.25 to 0.6 V in size (Sivasubramani et al., VLSI Symposium 2007).", "limits": "There is no silicon channel, gate metal or fixed charge, and the layer was put at the interface by hand. The potentials have no explicit long-range electrostatics. PET-MAD's energies favour large dipoles more than r²SCAN's do, so it probably exaggerates differences between layers. The slab's free faces can set its gap. The melt's height is fixed by an assumed volume for each oxide, which the added thickness mostly repeats.", "note": "This is one small glass. Its step scatters from glass to glass by 0.6 to 1.2 V, depending on the layer, so only the mean of many is a prediction. A state's shares are as the DFT code divides it among the atoms, and another division would give other shares.", "zero_of_the_shifts": "The blank only adds HfO₂ to HfO₂, which should shift nothing, yet its vacuum step lies 0.26 ± 0.05 V from that of the stack with no layer, for an unknown cause. So the zero of these shifts is unsure by about that much, and those from the blank were mostly more negative than the measured ones.", "threshold_shift_of_all_cells_V": {"mean": -0.615, "standard_error": 0.08, "cells": 128, "mean_from_the_stack_with_no_layer": -0.35}, "r2SCAN": {"vacuum_step_hafnia_less_silica_eV": -0.184, "slab_gap_eV": 3.894, "highest_filled_state_shares": {"Si": 0.0, "O": 0.93, "Hf": 0.05, "Ga": 0.0, "Sr": 0.02}, "lowest_empty_state_shares": {"Si": 0.13, "O": 0.64, "Hf": 0.03, "Ga": 0.08, "Sr": 0.13}, "threshold_shift_V": -1.189, "largest_force_left_eV_per_angstrom": 0.101, "dopants": {"Ga": {"effective_coordination_number": 4.39, "oxygen_bond_angstrom": 1.894, "share_of_its_oxygens_on_Si": 0.57, "share_of_its_oxygens_on_Hf": 0.43}, "Sr": {"effective_coordination_number": 4.76, "oxygen_bond_angstrom": 2.555, "share_of_its_oxygens_on_Si": 0.71, "share_of_its_oxygens_on_Hf": 0.29}}, "Si_O_Si_bridges": 41, "oxygens_on_one_Si": 14, "O_O_bonds": 0}, "structure_from_the_learned_potentials": {"cell_angstrom": [10.5, 10.5, 29.0], "elements": "Si Si Si O Si O Si O O O O Si Si Si Si O O Si O Si Si O O Si O Si O O Si O O Si O Si O Si Si O Si Si Si O O O O O O O O Si O O O O Si O O O O O O O O O O O O O O O O O O Hf Hf O O O O O O O O O Hf O O O O O O O O Hf O O O Hf O Hf O O Hf O Hf Hf Hf O O O Hf O O Hf Hf O O Hf O O Hf Hf O O O Hf Hf O O Hf Hf O Hf O O O O Hf Hf O O Hf O O O O Ga Ga O Ga Sr O Sr Sr O O O Sr Ga O O O", "tags": "101111000111011101011101101001101000010001110000010101001001000001010111211112112111222122212111221211221122222222112222112121111211212112121221111111111111111111", "positions_angstrom": [[0.779, 7.459, 15.2], [4.583, 10.281, 6.272], [4.542, 6.439, 10.623], [0.825, 0.552, 10.967], [9.509, 8.569, 13.328], [8.392, 3.794, 10.188], [7.96, 3.932, 8.658], [3.571, 0.845, 5.514], [2.392, 4.998, 7.776], [2.453, 1.485, 12.76], [5.7, 7.126, 9.714], [6.836, 5.113, 15.395], [2.43, 1.911, 6.031], [2.357, 0.45, 11.509], [4.848, 3.322, 10.522], [3.195, 0.795, 10.134], [4.439, 0.126, 7.875], [2.604, 3.138, 12.845], [9.932, 1.533, 7.53], [7.706, 3.569, 11.65], [10.036, 10.167, 10.77], [4.2, 7.011, 12.077], [4.771, 2.489, 9.053], [8.046, 6.635, 11.862], [5.041, 4.909, 10.386], [3.667, 1.329, 8.677], [3.061, 6.487, 9.913], [2.744, 3.464, 5.603], [8.448, 7.494, 6.829], [7.026, 7.795, 12.214], [2.734, 9.465, 11.996], [3.612, 7.319, 6.559], [7.578, 5.108, 12.183], [7.721, 10.218, 6.091], [0.664, 5.128, 5.91], [2.115, 6.365, 8.608], [6.062, 6.389, 8.298], [9.336, 9.801, 12.206], [2.249, 4.91, 6.151], [8.604, 1.15, 8.384], [9.87, 1.815, 5.927], [3.592, 3.266, 11.513], [10.438, 8.706, 10.21], [8.639, 6.658, 10.309], [9.361, 3.34, 5.589], [0.924, 1.578, 5.462], [7.606, 2.42, 8.199], [9.434, 7.773, 8.107], [8.337, 8.736, 5.789], [9.881, 7.335, 9.544], [4.711, 6.505, 7.437], [6.224, 2.808, 11.275], [7.852, 10.403, 7.703], [9.468, 7.063, 12.629], [9.651, 4.77, 6.333], [9.295, 4.494, 7.905], [0.672, 6.357, 9.397], [6.132, 10.405, 5.745], [3.072, 6.178, 5.503], [7.504, 3.725, 15.003], [4.128, 8.732, 5.973], [7.008, 7.414, 7.523], [8.808, 6.131, 5.999], [6.715, 4.896, 8.287], [2.352, 7.602, 7.569], [8.367, 8.912, 14.399], [8.712, 0.802, 5.347], [1.829, 6.323, 14.714], [2.51, 1.845, 7.658], [8.936, 0.561, 9.907], [3.104, 6.623, 17.238], [8.436, 2.52, 12.569], [8.627, 1.638, 23.579], [3.551, 6.844, 19.363], [8.384, 10.188, 19.54], [7.312, 5.375, 19.506], [6.463, 8.493, 16.06], [8.597, 3.389, 21.625], [10.002, 1.773, 16.132], [0.532, 8.49, 13.898], [0.943, 8.624, 23.653], [4.598, 8.696, 19.988], [6.777, 3.126, 18.342], [2.161, 5.314, 19.508], [4.752, 5.127, 22.109], [8.631, 8.631, 23.589], [8.594, 10.378, 21.633], [9.855, 6.831, 15.589], [5.872, 3.38, 21.813], [3.382, 1.631, 23.591], [8.6, 6.889, 21.624], [4.106, 1.575, 19.835], [0.627, 6.883, 21.824], [3.258, 3.435, 19.463], [3.946, 3.938, 17.643], [5.273, 5.029, 15.871], [3.383, 8.622, 23.579], [7.341, 6.88, 23.205], [3.246, 3.68, 14.243], [10.007, 5.135, 22.11], [1.438, 2.925, 18.885], [7.258, 8.516, 19.926], [7.336, 3.384, 23.205], [3.348, 6.86, 21.631], [8.607, 6.937, 19.491], [3.351, 10.218, 19.358], [10.007, 8.63, 22.122], [3.342, 10.384, 21.634], [3.343, 3.371, 21.625], [3.381, 5.118, 23.585], [10.008, 1.632, 22.118], [0.94, 1.633, 23.648], [0.938, 5.133, 23.643], [7.339, 10.382, 23.213], [6.141, 8.74, 18.089], [4.158, 9.482, 17.549], [0.62, 3.382, 21.827], [2.092, 10.378, 23.223], [6.192, 8.628, 23.637], [0.621, 10.38, 21.839], [8.322, 3.586, 19.534], [5.82, 4.912, 18.045], [6.186, 5.131, 23.635], [1.417, 8.475, 16.346], [8.628, 5.139, 23.576], [0.603, 4.903, 18.314], [3.108, 4.938, 15.86], [9.553, 3.541, 17.983], [6.867, 0.144, 18.343], [2.091, 6.874, 23.216], [0.553, 8.787, 18.265], [2.159, 8.4, 19.378], [4.751, 1.632, 22.115], [9.868, 8.69, 20.01], [6.189, 1.637, 23.638], [9.337, 1.628, 19.81], [10.418, 6.822, 18.273], [4.759, 8.626, 22.113], [0.117, 1.631, 17.958], [5.866, 10.381, 21.829], [9.661, 10.284, 17.958], [2.091, 3.378, 23.214], [5.873, 6.877, 21.814], [4.634, 5.01, 19.946], [1.249, 3.973, 12.633], [7.17, 6.469, 14.527], [8.136, 7.382, 16.085], [6.509, 8.28, 14.133], [9.773, 5.096, 20.031], [4.04, 8.701, 13.002], [1.597, 6.345, 12.234], [3.973, 8.027, 14.687], [7.522, 1.705, 16.476], [7.112, 0.488, 12.076], [1.635, 0.2, 18.39], [8.191, 8.046, 17.802], [7.474, 5.614, 16.851], [10.002, 3.607, 14.552], [3.385, 8.258, 16.361], [1.324, 4.39, 16.518], [5.352, 6.881, 18.335], [5.569, 9.671, 13.288]]}, "structure_after_r2SCAN": {"cell_angstrom": [10.5, 10.5, 29.0], "elements": "Si Si Si O Si O Si O O O O Si Si Si Si O O Si O Si Si O O Si O Si O O Si O O Si O Si O Si Si O Si Si Si O O O O O O O O Si O O O O Si O O O O O O O O O O O O O O O O O O Hf Hf O O O O O O O O O Hf O O O O O O O O Hf O O O Hf O Hf O O Hf O Hf Hf Hf O O O Hf O O Hf Hf O O Hf O O Hf Hf O O O Hf Hf O O Hf Hf O Hf O O O O Hf Hf O O Hf O O O O Ga Ga O Ga Sr O Sr Sr O O O Sr Ga O O O", "tags": "101111000111011101011101101001101000010001110000010101001001000001010111211112112111222122212111221211221122222222112222112121111211212112121221111111111111111111", "positions_angstrom": [[0.782, 7.331, 15.116], [4.583, 10.281, 6.272], [4.553, 6.407, 10.616], [0.839, 0.519, 10.954], [9.527, 8.51, 13.287], [8.417, 3.745, 10.169], [7.96, 3.932, 8.658], [3.571, 0.845, 5.514], [2.392, 4.998, 7.776], [2.523, 1.394, 12.724], [5.688, 7.128, 9.704], [6.835, 4.94, 15.272], [2.43, 1.911, 6.031], [2.374, 0.377, 11.473], [4.866, 3.301, 10.52], [3.197, 0.75, 10.102], [4.439, 0.126, 7.875], [2.613, 3.045, 12.792], [9.932, 1.533, 7.53], [7.738, 3.482, 11.628], [10.044, 10.147, 10.756], [4.188, 6.94, 12.068], [4.771, 2.489, 9.053], [8.061, 6.553, 11.832], [5.074, 4.888, 10.384], [3.667, 1.329, 8.677], [3.076, 6.447, 9.895], [2.744, 3.464, 5.603], [8.448, 7.494, 6.829], [7.012, 7.693, 12.167], [2.759, 9.39, 11.931], [3.612, 7.319, 6.559], [7.632, 5.02, 12.151], [7.721, 10.218, 6.091], [0.664, 5.128, 5.91], [2.115, 6.365, 8.608], [6.062, 6.389, 8.298], [9.348, 9.759, 12.182], [2.249, 4.91, 6.151], [8.604, 1.15, 8.384], [9.87, 1.815, 5.927], [3.572, 3.236, 11.449], [10.436, 8.686, 10.191], [8.627, 6.604, 10.264], [9.361, 3.34, 5.589], [0.924, 1.578, 5.462], [7.606, 2.42, 8.199], [9.434, 7.773, 8.107], [8.337, 8.736, 5.789], [9.875, 7.313, 9.541], [4.711, 6.505, 7.437], [6.236, 2.768, 11.264], [7.852, 10.403, 7.703], [9.486, 7.016, 12.558], [9.651, 4.77, 6.333], [9.295, 4.494, 7.905], [0.673, 6.344, 9.385], [6.132, 10.405, 5.745], [3.072, 6.178, 5.503], [7.484, 3.542, 14.874], [4.128, 8.732, 5.973], [7.008, 7.414, 7.523], [8.808, 6.131, 5.999], [6.715, 4.896, 8.287], [2.352, 7.602, 7.569], [8.361, 8.83, 14.331], [8.712, 0.802, 5.347], [1.817, 6.188, 14.626], [2.51, 1.845, 7.658], [8.95, 0.542, 9.89], [3.083, 6.449, 17.152], [8.479, 2.401, 12.499], [8.648, 1.421, 23.465], [3.571, 6.634, 19.278], [8.406, 9.969, 19.429], [7.342, 5.166, 19.368], [6.463, 8.279, 15.983], [8.618, 3.172, 21.511], [10.013, 1.554, 16.018], [0.55, 8.412, 13.851], [0.963, 8.407, 23.538], [4.628, 8.492, 19.869], [6.802, 2.921, 18.23], [2.187, 5.099, 19.41], [4.772, 4.909, 21.995], [8.651, 8.413, 23.474], [8.615, 10.16, 21.519], [9.852, 6.706, 15.468], [5.892, 3.162, 21.698], [3.402, 1.413, 23.477], [8.621, 6.671, 21.509], [4.134, 1.37, 19.723], [0.648, 6.665, 21.709], [3.279, 3.222, 19.354], [3.949, 3.756, 17.528], [5.277, 4.875, 15.761], [3.404, 8.404, 23.465], [7.362, 6.662, 23.091], [3.283, 3.571, 14.165], [10.028, 4.917, 21.996], [1.466, 2.72, 18.764], [7.272, 8.299, 19.83], [7.356, 3.167, 23.091], [3.369, 6.642, 21.517], [8.63, 6.723, 19.392], [3.364, 10.021, 19.268], [10.028, 8.412, 22.008], [3.362, 10.166, 21.52], [3.363, 3.153, 21.511], [3.402, 4.9, 23.471], [10.028, 1.414, 22.003], [0.961, 1.415, 23.533], [0.958, 4.915, 23.529], [7.359, 10.164, 23.099], [6.145, 8.535, 18.019], [4.178, 9.308, 17.462], [0.64, 3.164, 21.712], [2.113, 10.16, 23.108], [6.212, 8.41, 23.523], [0.641, 10.162, 21.725], [8.353, 3.369, 19.416], [5.849, 4.71, 17.935], [6.207, 4.913, 23.52], [1.423, 8.317, 16.277], [8.648, 4.921, 23.462], [0.625, 4.7, 18.219], [3.115, 4.785, 15.802], [9.578, 3.337, 17.863], [6.886, -0.066, 18.248], [2.111, 6.656, 23.102], [0.58, 8.584, 18.194], [2.188, 8.2, 19.298], [4.771, 1.414, 22.001], [9.888, 8.478, 19.905], [6.209, 1.42, 23.524], [9.357, 1.419, 19.685], [10.435, 6.615, 18.158], [4.78, 8.408, 21.998], [0.142, 1.418, 17.838], [5.887, 10.163, 21.714], [9.696, 10.074, 17.858], [2.112, 3.16, 23.1], [5.894, 6.659, 21.7], [4.665, 4.792, 19.829], [1.238, 3.842, 12.582], [7.178, 6.31, 14.426], [8.129, 7.168, 16.017], [6.524, 8.142, 14.078], [9.799, 4.876, 19.916], [4.026, 8.621, 12.986], [1.604, 6.195, 12.185], [3.941, 7.904, 14.63], [7.513, 1.491, 16.358], [7.106, 0.395, 12.098], [1.665, -0.004, 18.286], [8.202, 7.856, 17.724], [7.502, 5.413, 16.725], [10.034, 3.448, 14.529], [3.382, 8.097, 16.306], [1.326, 4.198, 16.404], [5.347, 6.671, 18.221], [5.571, 9.566, 13.278]]}, "run_times": ["melt and quench of 2 cells with the learned potential PET-MAD, 64 runs (162 atoms): 2,303 to 5,479 s each on 4 vCPUs (AMD EPYC, Intel Xeon).", "r²SCAN relaxation, 128 runs (162 atoms): 106 to 926 s each on 16 vCPUs (AMD EPYC, Intel Xeon).", "HSE06 single point, 4 runs (162 atoms): 407 to 569 s each on 16 vCPUs (AMD EPYC)."]}